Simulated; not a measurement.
{"formula": "Sc6Sb2Te3Se", "space_group": "C2/m", "property": "Mössbauer parameters", "of": {"nucleus": "121Sb"}, "method": {"name": "r²SCAN", "program": "dft", "known_error": "In our tests its isomer shifts missed 16 measured ones by 0.5 mm/s on average, and its quadrupole couplings missed 83 measured ones of various elements, three of them Sb's, by 10% in the median."}, "notes": ["The parameters are for atoms at rest. Velocities are for the γ ray of 37.13 keV. The coupling is eQVzz, for the ground level's tabulated quadrupole moment Q of −543 mb (Stone, IAEA, INDC(NDS)-0833, 2021).", "The isomer shift is against InSb, from the density at the nucleus by a straight line that is fitted to the measured shifts of 16 sites. In our tests that line put InSb itself at +0.47 mm/s, and not at zero. How well it ranks similar crystals hasn't been tested.", "Spin–orbit coupling is left out, which can move the gradients at and beside Sb and Te. In our tests it moved some heavy elements' by next to nothing, and Bi's in Bi₂Se₃ by over half."], "values": {"sites": {"Sb": {"isomer_shift_mm_per_s": 1.59, "quadrupole_coupling_mm_per_s": -0.65, "Vzz_1e21_V_per_m2": 1.47, "asymmetry": 0.23, "Vzz_axis": "towards a neighbouring Sc"}}}, "structure": {"cell": {"a": 18.011, "b": 4.103, "c": 8.245, "beta": 103.62}, "sites": [["Sc", "4i", 0.1532, 0, 0.5825], ["Sc", "4i", 0.1671, 0, 0.0744], ["Sc", "4i", 0.4983, 0, 0.278], ["Sb", "4i", 0.3333, 0, 0.1688], ["Te", "2a", 0, 0, 0], ["Te", "4i", 0.3313, 0, 0.665], ["Se", "2c", 0, 0, 0.5]], "relaxed_in": "r²SCAN", "starting_structure": "a calculated one from the Alexandria database"}, "ground_state": {"method": "r²SCAN", "program": "dft", "energy_above_hull_meV_per_atom": 49, "magnetic_order": "none"}, "notes_on_the_results": {"notes": ["By Löwdin's projections, Sb's valence shell holds 1.58 s and 4.13 p electrons, of which the p orbital along the axis of Vzz holds 1.38 electrons, and the two across it 1.38 each on average. These counts move charge from anions to cations, so they compare only between sites with like neighbours, and to about 0.03 electron. In our tests an imbalance of under 0.2 electron followed the gradient poorly. In a few test crystals an s electron was worth about −19 mm/s of shift, and a p electron +1."]}, "run_times": {"this_property": ["r²SCAN single point with electric field gradients, 2 runs (12 atoms): 11 s (288 k-points) and 29 s (756 k-points) on 16 vCPUs (AMD EPYC).", "r²SCAN single point (12 atoms, 288 k-points): 20 s on 16 vCPUs (AMD EPYC).", "Together these used 16 vCPU-minutes."]}}